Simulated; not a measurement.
{"formula": "SrB2H6", "space_group": "R3m", "property": "spin–orbit splittings at the band edges", "method": {"name": "r²SCAN with spin–orbit coupling", "program": "dft", "known_error": "In our tests on 11 semiconductors with no atom heavier than tellurium, r²SCAN's split-off energies were typically 5% under the measured ones (in Carrier and Wei, arXiv:cond-mat/0403409), while its gaps are usually too narrow, and its spin splittings have had only one test against measurement (Sakano et al., arXiv:1205.3005)."}, "notes": ["The bands, and so the gap, were made self-consistent with spin–orbit coupling, with no atom moved.", "Coordinates of k are in the reciprocal axes of the conventional cell.", "The remaining notes are on the crystal's structure and ground state.", "The gap in r²SCAN+rVV10 is typically 20 to 30% too narrow, by our tests."], "structure": {"cell": {"a": 4.542, "c": 15.353}, "sites": [["Sr", "3a", 0, 0, 0], ["B", "3a", 0, 0, 0.2723], ["B", "3a", 0, 0, 0.3905], ["H", "9b", 0.1439, 0.8561, 0.241], ["H", "9b", 0.1437, 0.8563, 0.4222]], "relaxed_in": "r²SCAN+rVV10", "starting_structure": "a calculated one from the Open Quantum Materials Database"}, "values": {"r²SCAN_gap_without_the_coupling_eV": 4.87, "r²SCAN_gap_with_the_coupling_eV": 4.86, "valence_top_at": "near k = (0, 0.44, 1.12)", "conduction_bottom_at": "near k = (0.21, 0.4, 0.94)", "valence_spin_splitting_meV": 0, "valence_spin_splitting_coefficient_α_eV_Å": "under 0.05", "conduction_spin_splitting_meV": 25}, "ground_state": {"method": "r²SCAN+rVV10", "program": "dft", "energy_above_hull_meV_per_atom": 27, "magnetic_order": "none"}, "notes_on_the_results": {"notes": ["Without the coupling, neither edge is a threefold level that lies clear of the other bands, so no split-off energy is given.", "Spins at the valence edge: the band's two branches lie within 1 meV of each other. Near the zone-boundary point k = (0, 0.5, 1) they have no splitting that is linear in k, or one with a coefficient under 0.05 eV Å. The fit gives about 0.008, which is too small to be resolved here.", "Spins at the conduction edge: the band's two branches lie 25 meV apart, with their spins along [0 0 1]. The edge is a valley away from the k-points at which time reversal makes them meet, so it has no linear coefficient. Of such points the band comes nearest to the edge at the zone-boundary point k = (0, 0.5, 1), 61 meV higher, near which its branches part by 2αk, with α of 0.08 eV Å along [1 0 0] and next to nothing across it."]}, "run_times": {"this_property": ["r²SCAN single point, 2 runs (9 atoms): 5 s (100 k-points) and 8 s (448 k-points) on 4 vCPUs (Intel Xeon).", "r²SCAN single point with band energies, 3 runs (9 atoms, 100 k-points): from 7 s (bands at 33 k-points) to 20 s (bands at 19 k-points) on 4 vCPUs (Intel Xeon), summing to 35 s.", "r²SCAN+SOC single point with band energies (9 atoms, 100 k-points, with a search for the band edges over many further k-points): 6 s on 16 vCPUs (AMD EPYC).", "Together these used 4.8 vCPU-minutes."]}}